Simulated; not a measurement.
{"material": "amorphous SiO₂/largely crystalline HfO₂ with an oxide layer of Ba", "family": "dipole layers between amorphous silica and largely crystalline hafnia", "design": {"dopant": "Ba", "codopant": null, "share": 50}, "added_cations_1e14_per_cm2": {"Ba": 7.26}, "method": "Learned potentials made this structure. NEP89 quenched the two films, and PET-MAD relaxed them, and then, with every mass set to 25 u, melted the middle of the stack at 5000 K, held it at 3200 K for 4.5 ps, cooled it to 1400 K in 9 ps and then to 100 K, and relaxed it. r²SCAN at 500 eV (PAW, Γ point, dipole correction) then relaxed it for up to 12 steps, towards 0.12 eV/Å. Atoms tagged 0 stayed where the potentials put them, and those tagged 2 moved as one body. The undoped stacks' and crystalline oxides' values were calculated beforehand in the DFT code, with the same PAW files. A threshold shift is the vacuum step of a blank, which is the same stack with a layer of HfO₂, less this stack's.", "check_against_measurements": "This method missed its check: for six elements, differences between mean shifts were 0.32 V off, where 0.25 was allowed and predicting no change gives 0.44. That supports a large change's direction, and not its size. The other quantities are unchecked. No measured shift was compared for Ba.", "limits": "There is no silicon channel, gate metal or fixed charge, and the layer was put at the interface by hand. The potentials have no explicit long-range electrostatics. PET-MAD's energies favour large dipoles more than r²SCAN's do, so it probably exaggerates differences between layers. The slab's free faces can set its gap. The melt's height is fixed by an assumed volume for each oxide, which the added thickness mostly repeats.", "note": "This is one small glass. Its step scatters from glass to glass by 0.6 to 1.2 V, depending on the layer, so only the mean of many is a prediction. A state's shares are as the DFT code divides it among the atoms, and another division would give other shares.", "zero_of_the_shifts": "The blank only adds HfO₂ to HfO₂, which should shift nothing, yet its vacuum step lies 0.26 ± 0.05 V from that of the stack with no layer, for an unknown cause. So the zero of these shifts is unsure by about that much, and those from the blank were mostly more negative than the measured ones.", "threshold_shift_of_all_cells_V": {"mean": -1.329, "standard_error": 0.079, "cells": 126, "mean_from_the_stack_with_no_layer": -1.066}, "r2SCAN": {"vacuum_step_hafnia_less_silica_eV": 0.642, "slab_gap_eV": 3.389, "highest_filled_state_shares": {"O": 0.94, "Si": 0.0, "Hf": 0.05, "Ba": 0.01}, "lowest_empty_state_shares": {"O": 0.65, "Si": 0.28, "Hf": 0.0, "Ba": 0.06}, "threshold_shift_V": -2.03, "largest_force_left_eV_per_angstrom": 0.061, "dopants": {"Ba": {"effective_coordination_number": 5.51, "oxygen_bond_angstrom": 2.703, "share_of_its_oxygens_on_Si": 0.38, "share_of_its_oxygens_on_Hf": 0.65}}, "Si_O_Si_bridges": 44, "oxygens_on_one_Si": 8, "O_O_bonds": 0}, "structure_from_the_learned_potentials": {"cell_angstrom": [10.5, 10.5, 30.0], "elements": "O O O Si O O Si Si O O O O O O Si O O Si Si O O O Si O O Si Si Si Si O O O Si Si O O O O O O O O O Si O Si O O O O O O Si Si Si O Si O Si O Si O O Si O Si Si O O O O O O O Hf O O O Hf O O O Hf O O O O Hf Hf Hf O Hf Hf Hf O Hf Hf O Hf O Hf Hf O O O Hf Hf O O O O O Hf O O O Hf O O O Hf Hf O Hf O Hf Hf O O O O O O O O O Hf O O O O O O O Ba O O O Ba Ba Ba Ba Ba O Ba O O O Ba O", "tags": "0010101110110011100001100000111101010111100011001100110001111111000011002121222112111212221121211121112122122111121222122221211111122211222212121111111111111111", "positions_angstrom": [[1.993, 1.491, 9.014], [4.124, 2.274, 7.617], [1.825, 1.836, 13.133], [9.264, 4.665, 6.093], [9.061, 9.092, 10.376], [5.684, 2.677, 5.586], [5.086, 8.905, 9.205], [0.745, 3.02, 13.097], [8.466, 1.121, 10.368], [8.797, 4.752, 7.648], [5.252, 7.925, 12.227], [0.948, 5.639, 9.757], [2.145, 7.383, 8.077], [10.11, 0.345, 8.77], [5.937, 6.208, 9.587], [5.947, 3.143, 12.647], [2.889, 3.654, 9.968], [0.971, 0.713, 8.007], [4.201, 2.12, 6.011], [4.209, 0.537, 5.649], [8.827, 8.846, 6.102], [9.818, 2.454, 12.396], [8.705, 10.319, 9.371], [0.707, 1.694, 6.724], [6.186, 9.282, 6.082], [2.077, 8.446, 6.845], [9.853, 7.606, 6.412], [4.667, 9.713, 6.47], [3.107, 0.863, 12.781], [2.712, 7.33, 12.276], [6.431, 4.865, 8.836], [7.052, 6.792, 10.69], [0.854, 7.152, 9.042], [9.939, 1.758, 10.91], [7.365, 2.613, 7.716], [5.637, 7.486, 8.576], [4.688, 10.034, 8.059], [3.75, 0.968, 11.356], [0.296, 0.362, 11.208], [0.923, 8.322, 10.148], [4.226, 1.328, 13.916], [10.065, 7.369, 8.039], [2.804, 2.816, 5.438], [7.881, 3.848, 8.634], [6.275, 9.365, 10.284], [5.383, 2.585, 14.071], [1.689, 9.894, 7.449], [1.978, 3.761, 7.715], [7.647, 8.7, 12.656], [4.554, 6.088, 10.514], [3.549, 8.567, 6.169], [7.71, 10.076, 8.106], [1.909, 8.396, 13.301], [1.331, 4.165, 10.414], [2.926, 2.761, 8.584], [8.186, 3.61, 5.42], [1.425, 3.113, 6.33], [3.802, 8.56, 10.134], [6.732, 8.233, 11.485], [0.648, 3.182, 19.453], [3.985, 7.432, 11.307], [8.191, 3.622, 10.16], [2.724, 9.825, 13.248], [0.033, 9.242, 11.152], [9.304, 6.249, 5.676], [7.235, 2.443, 6.094], [7.643, 9.903, 6.495], [7.726, 0.898, 5.804], [0.254, 2.933, 10.073], [1.232, 4.225, 12.056], [0.268, 4.088, 5.759], [0.856, 7.983, 5.861], [8.35, 4.847, 24.528], [4.272, 1.573, 20.791], [1.806, 3.094, 24.152], [1.481, 1.009, 20.566], [8.347, 1.348, 24.523], [0.334, 10.096, 22.766], [9.72, 8.345, 23.053], [0.882, 1.676, 16.783], [1.821, 7.811, 14.774], [0.332, 3.097, 22.764], [7.345, 5.286, 17.281], [9.389, 8.316, 20.885], [4.874, 4.739, 20.857], [3.057, 10.102, 22.568], [4.36, 8.473, 20.736], [1.806, 10.095, 24.154], [1.806, 6.594, 24.148], [7.057, 6.595, 24.156], [6.528, 1.704, 14.794], [8.978, 3.19, 20.079], [4.472, 8.347, 23.05], [4.41, 10.276, 19.224], [3.1, 8.347, 24.52], [9.036, 6.5, 19.824], [4.83, 6.597, 20.117], [8.574, 7.116, 17.834], [7.053, 3.095, 24.152], [6.937, 9.806, 19.335], [5.264, 3.082, 19.578], [10.351, 3.436, 16.546], [0.657, 1.346, 24.58], [6.649, 6.816, 19.401], [3.1, 4.845, 24.518], [9.72, 1.345, 23.052], [0.582, 1.145, 18.759], [5.909, 8.349, 24.58], [5.582, 3.094, 22.762], [6.23, 6.786, 16.455], [9.432, 1.311, 20.854], [1.973, 4.782, 20.915], [6.805, 8.326, 17.739], [3.059, 6.597, 22.564], [5.06, 1.391, 18.294], [5.585, 6.597, 22.766], [4.468, 1.345, 23.052], [0.659, 4.848, 24.578], [1.27, 4.687, 17.04], [8.308, 10.096, 22.569], [7.055, 10.096, 24.152], [9.718, 4.846, 23.053], [8.35, 8.345, 24.526], [2.343, 2.768, 20.703], [0.659, 8.343, 24.579], [1.755, 5.146, 19.051], [8.554, 10.07, 20.389], [3.213, 3.38, 18.961], [0.42, 6.681, 19.19], [9.364, 2.312, 18.14], [2.556, 10.43, 18.547], [8.307, 6.596, 22.57], [0.335, 6.595, 22.758], [5.908, 4.845, 24.577], [9.923, 10.006, 18.842], [9.524, 4.922, 20.992], [4.471, 4.845, 23.048], [5.906, 1.345, 24.579], [3.053, 3.091, 22.565], [3.099, 1.347, 24.528], [3.413, 6.329, 18.749], [8.304, 3.099, 22.568], [8.56, 4.759, 18.786], [5.586, 10.096, 22.76], [7.303, 1.426, 17.155], [4.918, 9.009, 17.766], [5.846, 4.166, 17.917], [0.313, 3.546, 14.533], [1.639, 8.744, 20.572], [3.337, 2.088, 16.541], [5.747, 1.958, 10.43], [7.998, 4.503, 12.686], [6.086, 9.619, 14.407], [8.49, 4.233, 16.047], [3.733, 5.987, 16.016], [4.675, 3.737, 14.959], [0.406, 8.668, 12.625], [7.123, 2.535, 19.896], [10.297, 8.486, 16.57], [7.73, 9.426, 16.401]]}, "structure_after_r2SCAN": {"cell_angstrom": [10.5, 10.5, 30.0], "elements": "O O O Si O O Si Si O O O O O O Si O O Si Si O O O Si O O Si Si Si Si O O O Si Si O O O O O O O O O Si O Si O O O O O O Si Si Si O Si O Si O Si O O Si O Si Si O O O O O O O Hf O O O Hf O O O Hf O O O O Hf Hf Hf O Hf Hf Hf O Hf Hf O Hf O Hf Hf O O O Hf Hf O O O O O Hf O O O Hf O O O Hf Hf O Hf O Hf Hf O O O O O O O O O Hf O O O O O O O Ba O O O Ba Ba Ba Ba Ba O Ba O O O Ba O", "tags": "0010101110110011100001100000111101010111100011001100110001111111000011002121222112111212221121211121112122122111121222122221211111122211222212121111111111111111", "positions_angstrom": [[1.993, 1.491, 9.014], [4.124, 2.274, 7.617], [1.838, 1.951, 13.19], [9.264, 4.665, 6.093], [9.082, 9.091, 10.359], [5.684, 2.677, 5.586], [5.11, 8.92, 9.21], [0.731, 3.117, 13.047], [8.443, 1.101, 10.367], [8.797, 4.752, 7.648], [5.306, 7.983, 12.228], [0.95, 5.654, 9.732], [2.145, 7.383, 8.077], [10.11, 0.345, 8.77], [5.976, 6.237, 9.627], [5.726, 3.511, 12.269], [2.91, 3.694, 9.93], [0.971, 0.713, 8.007], [4.201, 2.12, 6.011], [4.209, 0.537, 5.649], [8.827, 8.846, 6.102], [9.835, 2.495, 12.35], [8.702, 10.32, 9.375], [0.707, 1.694, 6.724], [6.186, 9.282, 6.082], [2.077, 8.446, 6.845], [9.853, 7.606, 6.412], [4.667, 9.713, 6.47], [3.115, 1.026, 12.667], [2.762, 7.422, 12.294], [6.477, 4.883, 8.887], [7.094, 6.864, 10.683], [0.854, 7.152, 9.042], [9.895, 1.836, 10.851], [7.365, 2.613, 7.716], [5.66, 7.499, 8.583], [4.688, 10.034, 8.059], [3.665, 1.133, 11.208], [0.276, 0.43, 11.167], [0.928, 8.34, 10.13], [4.321, 1.535, 13.706], [10.065, 7.369, 8.039], [2.804, 2.816, 5.438], [7.881, 3.848, 8.634], [6.296, 9.412, 10.27], [5.34, 2.917, 13.719], [1.689, 9.894, 7.449], [1.978, 3.761, 7.715], [7.69, 8.845, 12.613], [4.584, 6.135, 10.531], [3.549, 8.567, 6.169], [7.71, 10.076, 8.106], [1.981, 8.556, 13.251], [1.356, 4.184, 10.373], [2.926, 2.761, 8.584], [8.186, 3.61, 5.42], [1.425, 3.113, 6.33], [3.829, 8.597, 10.141], [6.779, 8.292, 11.48], [0.656, 3.795, 19.043], [4.035, 7.48, 11.322], [8.278, 3.533, 10.115], [2.801, 9.978, 13.136], [0.056, 9.306, 11.12], [9.304, 6.249, 5.676], [7.235, 2.443, 6.094], [7.643, 9.903, 6.495], [7.726, 0.898, 5.804], [0.288, 2.963, 10.023], [1.28, 4.267, 11.998], [0.268, 4.088, 5.759], [0.856, 7.983, 5.861], [8.476, 5.447, 24.14], [4.35, 2.165, 20.404], [1.932, 3.694, 23.764], [1.538, 1.642, 20.273], [8.474, 1.948, 24.136], [0.46, 10.695, 22.379], [9.846, 8.944, 22.665], [0.864, 2.227, 16.566], [1.916, 8.062, 14.748], [0.458, 3.696, 22.377], [7.385, 5.912, 16.974], [9.451, 8.908, 20.519], [4.903, 5.313, 20.492], [3.183, 10.702, 22.181], [4.449, 9.098, 20.34], [1.932, 10.695, 23.766], [1.932, 7.194, 23.76], [7.183, 7.195, 23.768], [6.715, 2.244, 14.273], [8.977, 3.784, 19.771], [4.598, 8.947, 22.662], [4.511, 10.889, 18.908], [3.226, 8.947, 24.132], [9.098, 7.098, 19.502], [4.843, 7.181, 19.799], [8.587, 7.701, 17.531], [7.179, 3.694, 23.765], [6.944, 10.387, 19.037], [5.286, 3.69, 19.178], [10.327, 3.982, 16.424], [0.784, 1.946, 24.192], [6.643, 7.378, 19.042], [3.227, 5.444, 24.13], [9.846, 1.945, 22.665], [0.566, 1.711, 18.522], [6.035, 8.949, 24.192], [5.708, 3.694, 22.374], [6.269, 7.412, 16.11], [9.517, 1.894, 20.447], [1.978, 5.383, 20.55], [6.837, 8.937, 17.446], [3.185, 7.197, 22.176], [5.106, 2.015, 17.926], [5.711, 7.197, 22.378], [4.594, 1.944, 22.665], [0.785, 5.448, 24.19], [1.255, 5.279, 16.708], [8.434, 10.695, 22.181], [7.182, 10.695, 23.764], [9.844, 5.446, 22.665], [8.477, 8.945, 24.138], [2.399, 3.398, 20.341], [0.786, 8.942, 24.191], [1.774, 5.757, 18.69], [8.6, 10.651, 20.04], [3.23, 3.984, 18.571], [0.458, 7.314, 18.815], [9.309, 2.812, 17.872], [2.631, 10.993, 18.27], [8.433, 7.195, 22.182], [0.461, 7.194, 22.37], [6.034, 5.445, 24.189], [9.97, 10.538, 18.525], [9.6, 5.519, 20.618], [4.597, 5.445, 22.66], [6.032, 1.944, 24.191], [3.18, 3.691, 22.177], [3.225, 1.947, 24.14], [3.437, 6.945, 18.428], [8.43, 3.699, 22.18], [8.671, 5.331, 18.401], [5.713, 10.696, 22.372], [7.296, 2.009, 16.744], [5.017, 9.77, 17.297], [5.862, 4.814, 17.547], [0.19, 3.784, 14.381], [1.733, 9.323, 20.212], [3.271, 2.339, 16.198], [5.788, 2.012, 10.35], [8.044, 4.407, 13.029], [6.102, 9.912, 14.258], [8.469, 4.784, 15.714], [3.818, 6.296, 15.748], [4.64, 3.996, 14.687], [0.467, 8.775, 12.598], [7.133, 3.153, 19.553], [10.389, 8.981, 16.346], [7.817, 10.002, 16.127]]}, "run_times": ["melt and quench of 2 cells with the learned potential PET-MAD, 64 runs (160 atoms): 2,282 to 7,462 s each on 4 vCPUs (AMD EPYC, Intel Xeon).", "r²SCAN relaxation, 126 runs (160 atoms): 100 to 864 s each on 16 vCPUs (AMD EPYC, Intel Xeon).", "HSE06 single point, 4 runs (160 atoms): 441 to 710 s each on 16 vCPUs (AMD EPYC, Intel Xeon)."]}